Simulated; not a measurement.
{"formula": "Sr3Cu2Au4", "space_group": "C2/m", "property": "electric field gradients and quadrupole couplings", "method": {"name": "r²SCAN", "program": "dft", "known_error": "These runs use's own PAW data, which differ from the ground state's."}, "notes": ["The gradients are for atoms at rest. Vzz is the tensor's principal value of largest size. A coupling is the size of eQVzz/h, for the isotope's tabulated quadrupole moment Q (Stone, IAEA, INDC(NDS)-0833, 2021). A site's number counts its element's sites in the structure's order.", "Spin–orbit coupling is left out, which can move the gradients at and beside Au. In our tests it moved some heavy elements' by next to nothing, and Bi's in Bi₂Se₃ by over half."], "caution": "Some of these results are doubtful; see the notes after them.", "structure": {"cell": {"a": 11.378, "b": 4.522, "c": 8.917, "beta": 107.18}, "sites": [["Sr", "2a", 0, 0, 0], ["Sr", "4i", 0.3349, 0, 0.3327], ["Cu", "4i", 0.3897, 0, 0.7171], ["Au", "4i", 0.0612, 0, 0.3832], ["Au", "4i", 0.2851, 0, 0.9319]], "relaxed_in": "r²SCAN", "starting_structure": "a calculated one from the Alexandria database"}, "values": {"sites": {"Sr1": {"Vzz_1e21_V_per_m2": -1.92, "asymmetry": 0.46, "isotope": "87Sr", "quadrupole_coupling_size_MHz": 14.1, "highest_NQR_line_MHz": 2.31}, "Sr2": {"Vzz_1e21_V_per_m2": -1.83, "asymmetry": 0.13, "isotope": "87Sr", "quadrupole_coupling_size_MHz": 13.5, "highest_NQR_line_MHz": 2.24}, "Cu": {"Vzz_1e21_V_per_m2": 5.35, "asymmetry": 0.02, "isotope": "63Cu", "quadrupole_coupling_size_MHz": 28.5, "highest_NQR_line_MHz": 14.2}, "Au1": {"Vzz_1e21_V_per_m2": 24.7, "asymmetry": 0.27, "Vzz_axis": "at 90° to its shortest bond (to Cu)", "isotope": "197Au", "quadrupole_coupling_size_MHz": 327, "highest_NQR_line_MHz": 165}, "Au2": {"Vzz_1e21_V_per_m2": 24.1, "asymmetry": 0.43, "Vzz_axis": "at 89° to its shortest bond (to Cu)", "isotope": "197Au", "quadrupole_coupling_size_MHz": 319, "highest_NQR_line_MHz": 164}}}, "ground_state": {"method": "r²SCAN", "program": "dft", "energy_above_hull_meV_per_atom": 36, "magnetic_order": "none"}, "notes_on_the_results": {"notes": ["By Löwdin's projections in the DFT code, Au1's d orbitals hold 9.73 electrons, and dxy + dx²−y² − (dxz + dyz)/2 − dz² is −0.02, with z along the axis of Vzz; Au2's d orbitals hold 9.73 electrons, and dxy + dx²−y² − (dxz + dyz)/2 − dz² is −0.01, with z along the axis of Vzz. These counts move charge from anions to cations, so they compare only between sites with like neighbours, and to about 0.03 electron. A positive imbalance makes Vzz more positive, but uneven p orbitals, which aren't counted, often outweigh it.", "The gradient at Au1 and Au2 is less sure than the known error says. Those of linear gold(I) were 11 to 38% too small, and those of square-planar gold(III) up to 1.9 mm/s off, most of all where the measured one is near zero.", "At Sr1, Sr2 and Cu, a coarser mesh of k-points may change the gradient by up to a quarter, or by 0.04 × 10²¹ V/m² where it is small."]}, "run_times": {"this_property": ["r²SCAN single point with electric field gradients (9 atoms, 1,920 k-points): 92 s on 16 vCPUs (Intel Xeon).", "r²SCAN single point with electric field gradients on a coarser k-mesh as a check (9 atoms, 972 k-points): 3.0 min on 4 vCPUs (Intel Xeon).", "r²SCAN single point (9 atoms, 480 k-points): 17 s on 16 vCPUs (AMD EPYC).", "Together these used 41 vCPU-minutes."]}}